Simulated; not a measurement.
{"formula": "CaZn2", "space_group": "Imma", "property": "relaxed structure and ground state", "method": {"name": "LDA", "program": "dft", "in_general": "The crystal is relaxed with density functional theory in a plane-wave PAW code, using LDA, the local density approximation, with spin. DFT starts from a learned potential's guess (PET-MAD or PET-OMat) where that lies near the starting structure, and from the starting structure too where the guess goes far. A few collinear magnetic orders are tried wherever a moment survives, and the relaxation keeps the starting symmetry unless such an order lowers it. All this is at 0 K, for perfectly ordered crystals, without zero-point energy, spin–orbit coupling, a Hubbard U or long-range dispersion forces.", "caveats": ["Its PAW files were made for PBE, and in tests two programs' LDA formation energies typically differed by 0.01 eV per atom, and by 0.02 in oxides."]}, "values": {"volume_Å3_per_atom": 19.05, "density_g_per_cm3": 4.96, "formation_energy_eV_per_atom": -0.318, "band_gap_eV": 0.0, "magnetic_order": "none"}, "structure": {"cell": {"a": 4.44, "b": 7.133, "c": 7.217}, "sites": [["Ca", "4e", 0, 0.25, 0.0537], ["Zn", "8h", 0, 0.0645, 0.6634]], "relaxed_in": "LDA", "starting_structure": "a calculated one from the Materials Project", "before_relaxation": {"space_group": "Imma", "cell": {"a": 4.549, "b": 7.343, "c": 7.431}, "sites": [["Ca", "4e", 0, 0.25, 0.0527], ["Zn", "8h", 0, 0.0642, 0.6635]]}}, "notes_on_the_results": {"notes": ["Relaxed CaZn₂: space group Imma, 6 atoms in the primitive cell, 19.05 Å³ per atom, 4.96 g/cm³", "Neighbours: Ca has 12 Zn at 3.02 to 3.25 Å and 4 Ca (2 at 3.60 and 2 at 3.65 Å). Zn has 4 Zn (1 at 2.53, 2 at 2.55 and 1 at 2.65 Å) and 6 Ca at 3.02 to 3.25 Å.", "Formation energy: −0.318 eV per atom, from fcc Ca (space group Fm-3m) and hcp Zn (space group P6_3/mmc).", "Magnetism: no moments. No lower state came from starting with parallel or opposed spins.", "Band gap (LDA): none, so it is a metal. The density of states at the Fermi level, averaged over about 0.1 eV, is 0.49 per eV per atom."]}, "run_times": {"this_calculation": ["LDA single point, 11 runs: from 4 s (6 atoms, 288 k-points, light settings) to 13 s (6 atoms, 768 k-points) on 4 vCPUs, summing to 83 s.", "LDA relaxation (6 atoms, 320 k-points, 5 steps): 6 s on 4 vCPUs (AMD EPYC).", "LDA relaxation (6 atoms, 768 k-points, 4 steps): 5 s on 16 vCPUs (AMD EPYC).", "LDA single point with band energies (6 atoms, 384 k-points, bands at 317 k-points): 12 s on 4 vCPUs (AMD EPYC).", "Together these used 8.1 vCPU-minutes."]}}